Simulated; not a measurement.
{"formula": "MgTa2N4", "space_group": "Cmcm", "property": "spin–orbit splittings at the band edges", "method": {"name": "r²SCAN with spin–orbit coupling", "program": "dft", "known_error": "In our tests on 11 semiconductors with no atom heavier than tellurium, r²SCAN's split-off energies were typically 5% under the measured ones (in Carrier and Wei, arXiv:cond-mat/0403409), while its gaps are usually too narrow, and its spin splittings have had only one test against measurement (Sakano et al., arXiv:1205.3005)."}, "notes": ["The bands, and so the gap, were made self-consistent with spin–orbit coupling, with no atom moved.", "The crystal has an inversion, which with time reversal keeps every level twofold, so no band's spins are split.", "Coordinates of k are in the reciprocal axes of the conventional cell."], "values": {"r²SCAN_gap_without_the_coupling_eV": 0.78, "r²SCAN_gap_with_the_coupling_eV": 0.78, "valence_top_at": "Γ", "conduction_bottom_at": "zone-boundary point k = (0, 1, 0)", "valence_spin_splitting_meV": 0, "valence_spin_splitting_coefficient_α_eV_Å": 0, "conduction_spin_splitting_meV": 0, "conduction_spin_splitting_coefficient_α_eV_Å": 0}, "structure": {"cell": {"a": 3.017, "b": 9.892, "c": 10.418}, "sites": [["Mg", "4c", 0, 0.1127, 0.25], ["Ta", "8f", 0, 0.3682, 0.0811], ["N", "4a", 0, 0, 0], ["N", "4c", 0, 0.4583, 0.25], ["N", "8f", 0, 0.2631, 0.6142]], "relaxed_in": "r²SCAN", "starting_structure": "a calculated one from the Alexandria database"}, "ground_state": {"method": "r²SCAN", "program": "dft", "energy_above_hull_meV_per_atom": 89, "magnetic_order": "none"}, "notes_on_the_results": {"notes": ["Without the coupling, neither edge is a threefold level that lies clear of the other bands, so no split-off energy is given.", "The remaining notes are on the crystal's structure and ground state.", "At its size, the gap in r²SCAN is typically 20 to 40% too narrow, by our tests, and can be under half the real one."]}, "run_times": {"this_property": ["r²SCAN+SOC single point with band energies (14 atoms, 96 k-points, with a search for the band edges over many further k-points): 16 s on 16 vCPUs (AMD EPYC)."]}}